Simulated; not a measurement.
{"formula": "Ni3MnSe4", "space_group": "P-43m", "property": "magnetic moments under pressure", "method": {"name": "r²SCAN, from cells of slightly less and more volume with the shape and atoms relaxed, at 0 K", "program": "dft", "known_error": "In our tests of r²SCAN on three strongly magnetic metals, the net moment's fall with pressure was within 12% of the measured one in two of them, but three times too small in YFe₂, and in 29 crystals whose d ln m/d ln V was 1 or more, another meta-GGA found no magnetic order in half, and typically differed by a factor of two in the rest."}, "notes": ["The remaining notes are on the crystal's structure and ground state.", "Without a U, r²SCAN can turn an insulating sulfide or selenide with moments into a metal, as r²SCAN did GaV₄S₈ in our tests, though most such metals had no gap in HSE06 either.", "r²SCAN can give a metal moments that are too large, or that the real one lacks, and can choose the wrong order."], "caution": "The crystal's structure or ground state is in some doubt; see the notes after the results.", "structure": {"cell": {"a": 5.371}, "sites": [["Ni", "3c", 0, 0.5, 0.5], ["Mn", "1b", 0.5, 0.5, 0.5], ["Se", "4e", 0.2444, 0.2444, 0.2444]], "relaxed_in": "r²SCAN", "starting_structure": "a calculated one from the Open Quantum Materials Database"}, "values": {"log_moment_slope_with_log_volume": 0.89, "hydrostatic_bulk_modulus_GPa": 40.3}, "ground_state": {"method": "r²SCAN", "program": "dft", "energy_above_hull_meV_per_atom": 106, "magnetic_order": "antiferromagnetic"}, "notes_on_the_results": {"notes": ["With 2% less and more volume (steps of 0.02 in ln V), and the shape and atoms relaxed, in the same magnetic order, the pressure changes by +0.84 and −0.77 GPa, which is a bulk modulus of 40.3 GPa.", "The integral of the spin density's size, which is 0.76 μB per atom, changes by −1.83% when squeezed and by +1.74% when stretched, so d ln m/d ln V is 0.89.", "The remaining notes are on the crystal's structure and ground state.", "In its magnetic order, a distortion strains the crystal by up to 1.3%, which is averaged out in the structure that is given."]}, "run_times": {"this_property": ["r²SCAN relaxation in a fixed cell, 5 runs (16 atoms, 294 k-points, spin-polarised): from 43 s (1 step) to 67 s (3 steps) on 16 vCPUs (AMD EPYC), summing to 4.8 min."]}}